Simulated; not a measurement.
{"formula": "Sr2PdCuGa4", "space_group": "Amm2", "property": "relaxed structure and formation energy", "method": {"name": "r²SCAN", "program": "dft", "known_error": "On alloys and other crystals with few anions or none in our tests, it missed measured formation enthalpies by 0.05 eV per atom and volumes by 1.5% on average. Its competing phases and elements may have used any of our builds. Put on one zero, their energies agreed within 0.13 meV per atom in nine of ten, but about one magnetic run in fifty ended in another state."}, "notes": ["A learned potential took the relaxation's first steps, and DFT finished it. No distortion of lower symmetry was looked for, except any that an order of spins or orbitals brings, so the crystal may be unstable against one.", "The hull is built from a list of measured and predicted phases of these elements, in the same method. Most of those were relaxed by a learned potential and then loosely by DFT, which in a few left the potential's cell as it was.", "In our tests the cohesive energies of 22 transition metals missed by 0.4 eV per atom on average, and a compound carries its elements' errors in proportion.", "The states at the Fermi level are averaged over about 0.1 eV.", "A label such as Sr1 counts that element's sites, in the structure's order.", "The formation energy is relative to fcc Sr (ferromagnetic in r²SCAN, unlike the real metal; the moments lower that metal by about 8 meV per Sr atom), fcc Pd (ferromagnetic in r²SCAN, unlike the real metal; the moments lower that metal by about 10 meV per Pd atom), fcc Cu and α-Ga.", "Our list of phases has no other structure of this formula, so none was compared."], "values": {"formation_energy_eV_per_atom": -0.538, "energy_above_hull_meV_per_atom": 42, "cohesive_energy_eV_per_atom": 3.41, "band_gap_eV": 0.0, "states_at_fermi_level_per_eV_per_atom": 0.41, "unenhanced_sommerfeld_coefficient_mJ_per_K2_per_mol_of_atoms": 0.96, "density_g_per_cm3": 6.07, "volume_Å3_per_atom": 21.34, "magnetic_order": "none", "dimensions_of_bonding": 3, "is_polar": true, "nearest_neighbours_Å": {"Cu–Ga": 2.48, "Pd–Ga": 2.58, "Sr–Pd": 3.13, "Sr–Cu": 3.14}, "neighbours": {"Sr1": "3 Pd (1 at 3.13 and 2 at 3.31 Å), 10 Ga (4 at 3.37, 2 at 3.45 and 4 at 3.59 Å) and 2 Sr at 3.79 Å", "Sr2": "3 Cu (1 at 3.14 and 2 at 3.30 Å), 10 Ga (4 at 3.32, 2 at 3.45 and 4 at 3.52 Å) and 2 Sr at 3.79 Å", "Pd": "6 Ga (4 at 2.58 and 2 at 2.59 Å) and 3 Sr (1 at 3.13 and 2 at 3.31 Å)", "Cu": "6 Ga (2 at 2.48 and 4 at 2.54 Å) and 3 Sr (1 at 3.14 and 2 at 3.30 Å)", "Ga1": "1 Cu at 2.48 Å, 2 Pd at 2.58 Å, 3 Ga (1 at 2.83 and 2 at 2.87 Å) and 5 Sr (2 at 3.32, 1 at 3.45 and 2 at 3.59 Å)", "Ga2": "2 Cu at 2.54 Å, 1 Pd at 2.59 Å, 3 Ga (1 at 2.64 and 2 at 2.87 Å) and 5 Sr (2 at 3.37, 1 at 3.45 and 2 at 3.52 Å)"}, "lowest_mixture_of_other_formulas": [{"formula": "SrGa2", "space_group": "P6/mmm", "share_of_atoms": 0.625, "formation_energy_eV_per_atom": -0.602, "structure_is_from": "the Materials Project"}, {"formula": "SrPd3Ga2", "space_group": "P6/mmm", "share_of_atoms": 0.25, "formation_energy_eV_per_atom": -0.812, "structure_is_from": "OQMD"}, {"formula": "Cu", "share_of_atoms": 0.125}], "energy_above_that_mixture_meV_per_atom": 42}, "structure": {"cell": {"a": 7.211, "b": 4.151, "c": 11.405}, "sites": [["Sr", "2a", 0, 0, 0], ["Sr", "2b", 0.5, 0, 0.1018], ["Pd", "2a", 0, 0, 0.2744], ["Cu", "2b", 0.5, 0, 0.8263], ["Ga", "4c", 0.1965, 0, 0.7242], ["Ga", "4c", 0.317, 0, 0.3811]], "relaxed_in": "r²SCAN", "before_relaxation": {"source": "a calculated one from the Open Quantum Materials Database", "space_group": "Amm2", "cell": {"a": 7.35, "b": 4.181, "c": 11.382}, "sites": [["Sr", "2a", 0, 0, 0], ["Sr", "2b", 0.5, 0, 0.102], ["Pd", "2a", 0, 0, 0.275], ["Cu", "2b", 0.5, 0, 0.8259], ["Ga", "4c", 0.196, 0, 0.7215], ["Ga", "4c", 0.3153, 0, 0.3844]]}}, "notes_on_the_results": {"notes": ["No moments survive from a start with parallel spins."]}, "run_times": {"relaxation_and_ground_state": ["The learned potential PET-MAD, first guess at the structure, which DFT may not use (8 atoms): 13 s on 4 vCPUs (AMD EPYC).", "r²SCAN single point, 4 runs (8 atoms): from 12 s (48 k-points, spin-polarised) to 31 s (540 k-points) on 4 vCPUs (AMD EPYC), summing to 81 s.", "r²SCAN relaxation, 2 runs (8 atoms, 4 steps): 11 s (240 k-points) and 13 s (540 k-points) on 16 vCPUs (AMD EPYC).", "r²SCAN single point with band energies (8 atoms, 300 k-points, bands at 244 k-points): 18 s on 16 vCPUs (AMD EPYC).", "Together these used 17 vCPU-minutes."]}}